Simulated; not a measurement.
{"formula": "Ca3Zn2Ga3", "space_group": "Cmcm", "property": "orbital make-up of the electronic states", "method": {"name": "r²SCAN, with Löwdin's projections of the states", "program": "our DFT code", "known_error": "In our tests on 61 crystals, our DFT code and VASP agreed within 0.05 eV on a centre and 1 point on a share nine times in ten, but another choice of orbitals often changes a share by 10 to 60% of itself, and typically moves a centre by 0.1 eV, or by 0.3 for an early metal's d and 0.7 for a metal's p."}, "notes": ["Our DFT code projects the states on free atoms' orbitals, made orthogonal by Löwdin's method, and our own script averages over energy, so counts and shares are approximate.", "A shell's centre is the mean energy of the middle 80% of its filled states, over all its element's atoms, and its marks are the means around their 10% and 90% points. Its count includes its share of the bonds, so a formally empty shell has one too.", "In our tests against measurement (in arXiv:1505.05245 and arXiv:2007.11150), r²SCAN put the d states of Zn and Cd 1.6 to 3.2 eV too high.", "Energies are from the Fermi level, and states are counted down to −17 eV. A shell may have gaps between its marks, so its centre is a mean and needn't be a level. Weight in a distant band can pull a mark far out, and the centre too.", "Densities of states are of both spins, and are converged to about 5%, except beside narrow peaks and in dips. Those at the Fermi level are averaged over about 0.1 eV, so beside a steep edge they take in its tail.", "The rest of the states lies in shells that aren't named, such as most elements' outer s, or in no orbital, as between the atoms. Most metals' empty p shells aren't projected on, so their neighbours' counts and shares take in part of that weight.", "The empty d shell of Ca is projected on for the shares, and not for the counts.", "The d shell of Ca is wide enough to take in part of the neighbours' states, so its weight at the Fermi level can be too high."], "values": {"filled_shells": {"Zn 3d": {"electrons_per_atom": 10.0, "centre_eV": -7.28, "lower_mark_eV": -7.5, "upper_mark_eV": -7.0}, "Ga 4s": {"electrons_per_atom": 1.5, "centre_eV": -6.03, "lower_mark_eV": -8.2, "upper_mark_eV": -2.3}, "Ga 4p": {"electrons_per_atom": 3.2, "centre_eV": -1.78, "lower_mark_eV": -5.3, "upper_mark_eV": -0.3}}, "states_at_the_fermi_level_per_eV_per_atom": 0.54, "mean_states_per_eV_per_atom_in_ranges_from_the_fermi_level": {"−1.5 to 0 eV": 0.55, "−0.3 to 0 eV": 0.65, "0 to 0.3 eV": 0.43, "0 to 1.5 eV": 0.38}, "shares_at_the_fermi_level_percent": {"Ga 4p": 54, "Ca 3d": 32, "Ga 4s": 2, "Zn 3d": 1, "the rest": 11}, "states_at_the_fermi_level_per_eV_per_atom_of_its_element": {"Ca 3d": 0.46, "Zn 3d": 0.014, "Ga 4s": 0.033, "Ga 4p": 0.78}}, "structure": {"cell": {"a": 4.419, "b": 10.749, "c": 14.859}, "sites": [["Ca", "4c", 0, 0.1231, 0.25], ["Ca", "8f", 0, 0.4062, 0.1078], ["Zn", "8f", 0, 0.2977, 0.5972], ["Ga", "4c", 0, 0.8294, 0.25], ["Ga", "8f", 0, 0.1121, 0.038]], "relaxed_in": "r²SCAN", "starting_structure": "a calculated one from the Alexandria database"}, "ground_state": {"method": "r²SCAN", "program": "our DFT code", "energy_above_hull_meV_per_atom": 22, "magnetic_order": "none"}, "notes_on_the_results": {"notes": ["Within 1.5 eV of the Fermi level the density of states, per eV and atom and averaged over about 0.1 eV, is highest (0.68) at −0.15 eV. It stays above half of that from −1.83 to +0.33 eV, which reaches beyond those 1.5 eV. Within 1.5 eV of the Fermi level it is lowest (0.26) at +0.75 eV."]}, "run_times": {"this_property": ["Our DFT code, r²SCAN single point with density of states, 2 runs (16 atoms, 243 k-points, 1,280-point k-mesh for the density of states): 61 to 64 s each on 16 vCPUs (AMD EPYC).", "Of these, the runs added for the analysis of the shells (methods run: r²SCAN) used 16 vCPU-minutes.", "Of these, the runs added for the analysis of the Fermi level (methods run: r²SCAN) used 17 vCPU-minutes.", "A calculation may also rest on runs that weren't added for it."]}}